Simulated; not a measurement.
{"formula": "LaAgAl", "space_group": "P-62m", "property": "plasma frequency and Fermi velocity", "method": {"name": "r²SCAN", "program": "The DFT code and BoltzTraP2 26.3.1", "known_error": "In our tests on 28 metals, its plasma frequencies missed the measured ones by 13% in the median and were mostly too high, most of all in the magnets Fe and FeSn, at 1.7 and 2.6 times the measured."}, "notes": ["BoltzTraP2 interpolated the bands from 209 irreducible k-points. The sums over the Fermi surface are at 300 K, without spin–orbit coupling. The plasma frequency is Drude's, unscreened. All electrons are taken to have one mean free path λ, which isn't calculated. Correlations that make electrons heavier are left out."], "caution": "The crystal's structure or ground state is in some doubt; see the notes after the results.", "values": {"plasma_frequency_eV": 2.4, "rms_fermi_velocity_1e5_m_per_s": 2.7, "resistivity_times_mean_free_path_1e-16_ohm_m2": 26.3, "lowest_plasma_frequency_eV": 1.95, "highest_plasma_frequency_eV": 3.1, "resistivity_times_mean_free_path_along_best_axis_1e-16_ohm_m2": 15.7, "resistivity_times_mean_free_path_along_worst_axis_1e-16_ohm_m2": 39.6}, "structure": {"cell": {"a": 7.507, "c": 4.389}, "sites": [["La", "3f", 0.4212, 0, 0], ["Ag", "1a", 0, 0, 0], ["Ag", "2d", "1/3", "2/3", 0.5], ["Al", "3g", 0.7752, 0, 0.5]], "relaxed_in": "r²SCAN", "starting_structure": "a calculated one from the Alexandria database"}, "ground_state": {"method": "r²SCAN", "program": "dft", "energy_above_hull_meV_per_atom": 44, "magnetic_order": "none"}, "notes_on_the_results": {"notes": ["The plasma frequency is 1.95 eV in the ab plane and 3.10 along c, with a root mean square of 2.40. On their own k-mesh, these sums have 0.72 states per eV and atom at the Fermi level.", "The resistivity times λ is 39.6 × 10⁻¹⁶ Ω m² in the ab plane and 15.7 along c, with a harmonic mean of 26.3.", "The remaining notes are on the crystal's structure and ground state.", "The crystal lies 44 meV per atom above another structure of this formula, one built by analogy with a form of LaAuAl, in space group Imm2."]}, "run_times": {"this_property": ["r²SCAN single point with band energies, 2 runs (9 atoms, 243 k-points): 33 s (bands at 42 k-points) and 47 s (bands at 96 k-points) on 4 vCPUs (Intel Xeon).", "r²SCAN single point with band energies, 3 runs (9 atoms, 243 k-points): from 22 s (bands at 209 k-points) to 30 s (bands at 320 k-points) on 16 vCPUs (Intel Xeon), summing to 77 s.", "BoltzTraP2, band interpolation and Boltzmann transport, 3 runs (9 atoms, 6 bands): from 2 s (42 irreducible k-points) to 3 s (209 irreducible k-points) on 4 vCPUs (AMD EPYC), summing to 7 s.", "Together these used 26 vCPU-minutes."]}}